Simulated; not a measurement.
{"formula": "Tb2Ni2Sn", "space_group": "Immm", "property": "orbital make-up of the electronic states", "method": {"name": "r²SCAN, with Löwdin's projections of the states", "program": "our DFT code", "known_error": "In our tests on 61 crystals, our DFT code and VASP agreed within 0.05 eV on a centre and 1 point on a share nine times in ten, but another choice of orbitals often changes a share by 10 to 60% of itself, and typically moves a centre by 0.1 eV, or by 0.3 for an early metal's d and 0.7 for a metal's p."}, "notes": ["Our DFT code projects the states on free atoms' orbitals, made orthogonal by Löwdin's method, and our own script averages over energy, so counts and shares are approximate.", "A shell's centre is the mean energy of the middle 80% of its filled states, over all its element's atoms, and its marks are the means around their 10% and 90% points. Its count includes its share of the bonds, so a formally empty shell has one too.", "Energies are from the Fermi level, and states are counted down to −12 eV, or −17 for Tb 5d, Sn 5s and Sn 5p. A shell may have gaps between its marks, so its centre is a mean and needn't be a level. Weight in a distant band can pull a mark far out, and the centre too.", "Densities of states are of both spins, and are converged to about 5%, except beside narrow peaks and in dips. Those at the Fermi level are averaged over about 0.1 eV, so beside a steep edge they take in its tail.", "The rest of the states lies in shells that aren't named, such as most elements' outer s, or in no orbital, as between the atoms. Most metals' empty p shells aren't projected on, so their neighbours' counts and shares take in part of that weight.", "The d shell of Tb is wide enough to take in part of the neighbours' states, so its weight in the filled states and at the Fermi level can be too high.", "These states are calculated without spin–orbit coupling, which would split Sn 5p.", "The remaining notes are on the crystal's structure and ground state.", "Tb is calculated as trivalent, with its 4f electrons held in the core, so their moment and levels are left out. Its PAW file is pslibrary's, regenerated with an added f projector that was set by agreement with VASP.", "The ground state's values with spin–orbit coupling are our DFT code's without it, plus the changes that VASP finds in r²SCAN, since our DFT code can't add it with our PAW files that hold 4f electrons in the core."], "structure": {"cell": {"a": 4.27, "b": 5.601, "c": 8.283}, "sites": [["Tb", "4i", 0, 0, 0.2975], ["Ni", "4g", 0, 0.2882, 0], ["Sn", "2b", 0, 0.5, 0.5]], "relaxed_in": "r²SCAN", "starting_structure": "a calculated one from the Materials Project"}, "values": {"filled_shells": {"Tb 5d": {"electrons_per_atom": 2.2, "centre_eV": -2.36, "lower_mark_eV": -5.5, "upper_mark_eV": -0.5}, "Ni 3d": {"electrons_per_atom": 8.9, "centre_eV": -1.89, "lower_mark_eV": -2.8, "upper_mark_eV": -0.9}, "Sn 5s": {"electrons_per_atom": 1.3, "centre_eV": -8.13, "lower_mark_eV": -8.9, "upper_mark_eV": -4.5}, "Sn 5p": {"electrons_per_atom": 3.2, "centre_eV": -2.9, "lower_mark_eV": -5.0, "upper_mark_eV": -0.6}}, "states_at_the_fermi_level_per_eV_per_atom": 0.63, "mean_states_per_eV_per_atom_in_ranges_from_the_fermi_level": {"−1.5 to 0 eV": 0.95, "−0.3 to 0 eV": 0.56, "0 to 0.3 eV": 0.76, "0 to 1.5 eV": 0.82}, "shares_at_the_fermi_level_percent": {"Tb 5d": 43, "Ni 3d": 32, "Sn 5p": 13, "Sn 5s": 1, "the rest": 12}, "states_at_the_fermi_level_per_eV_per_atom_of_its_element": {"Tb 5d": 0.68, "Ni 3d": 0.5, "Sn 5s": 0.029, "Sn 5p": 0.41}}, "ground_state": {"method": "r²SCAN", "program": "our DFT code", "energy_above_hull_meV_per_atom": 12, "magnetic_order_without_4f_moments": "none"}, "notes_on_the_results": {"notes": ["Within 1.5 eV of the Fermi level the density of states, per eV and atom and averaged over about 0.1 eV, is highest (1.69) at −1.40 eV. It stays above half of that from −2.83 to −1.12 eV, which reaches beyond those 1.5 eV. Within 1.5 eV of the Fermi level it is lowest (0.55) at −0.20 eV."]}, "run_times": {"this_property": ["Our DFT code, r²SCAN single point with density of states (5 atoms, 11×11×11 k-mesh, 19×19×19 k-mesh for the density of states): 30 s on 16 vCPUs (AMD EPYC)."]}}